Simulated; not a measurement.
{"formula": "ZnS", "space_group": "F-43m", "property": "the elastic constants, and the bulk, shear and Young's moduli, in a hybrid", "method": {"name": "small strains in a hybrid, starting from the crystal as relaxed in PBE0", "program": "dft", "run_in": "PBE0", "as_run": ["The DFT code strained the relaxed crystal in PBE0. Its stresses are corrected for a coarse k-mesh by runs of r²SCAN."], "in_general": "The crystal is strained slightly along each independent direction, in the hybrid that relaxed it and its own magnetic order. Each cell's atoms are relaxed on a coarse k-mesh, and r²SCAN's change of stress on a fine one corrects for that, except in a magnetic or correlated insulator, or where a strain nearly closes r²SCAN's gap. The moduli are Hill's means at 0 K. The DFT code relaxes the crystal and each strained cell's atoms, and gives the stresses. Our own scripts combine them and fit the constants."}, "notes": ["The DFT code strained the relaxed crystal in PBE0. Its stresses are corrected for a coarse k-mesh by runs of r²SCAN."], "values": {"bulk_modulus_in_GPa": 76, "shear_modulus_in_GPa": 35, "Young's_modulus_in_GPa": 91}, "structure": {"cell": {"a": 5.421}, "sites": [["Zn", "4a", 0, 0, 0], ["S", "4c", 0.25, 0.25, 0.25]], "relaxed_in": "PBE0", "starting_structure": "a measured one from the Crystallography Open Database"}, "notes_on_the_results": {"notes": ["Elastic constants in GPa (atoms relaxed under strains of about 1%): C₁₁ = 104, C₁₂ = 61.6, C₄₄ = 48.8.", "A polycrystal, by Hill's mean: bulk modulus 75.9 GPa, shear modulus 35.1 GPa, Young's modulus 91.2 GPa, Poisson's ratio 0.30.", "Held at the hybrid's lattice and not its own, and with its atoms relaxed, r²SCAN gives a bulk modulus of 72.8 GPa and a shear modulus of 35.7 GPa."]}, "run_times": {"this_calculation": ["r²SCAN relaxation in a fixed cell for the elastic constants, 3 runs (2 atoms, 432 k-points): from 2 s (1 step) to 10 s (3 steps) on 4 vCPUs (AMD EPYC), summing to 18 s.", "PBE0 relaxation in a fixed cell for the elastic constants, 2 runs (2 atoms, 5×5×5 k-mesh, 2 steps): 11 to 16 s each on 16 vCPUs (AMD EPYC).", "r²SCAN single point for the elastic constants, 4 runs (2 atoms): from 1 s (5×5×5 k-mesh) to 2 s (432 k-points) on 4 vCPUs (AMD EPYC), summing to 6 s.", "Together these used 8.8 vCPU-minutes."]}}